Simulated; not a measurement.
{"formula": "HfPd9Ga2", "space_group": "P4/mmm", "property": "plasma frequency and Fermi velocity", "method": {"name": "r²SCAN", "program": "The DFT code and BoltzTraP2 26.3.1", "known_error": "In our tests on 28 metals, its plasma frequencies missed the measured ones by 13% in the median and were mostly too high, most of all in the magnets Fe and FeSn, at 1.7 and 2.6 times the measured."}, "notes": ["BoltzTraP2 interpolated the bands from 4908 irreducible k-points. The sums over the Fermi surface are at 300 K, without spin–orbit coupling. The plasma frequency is Drude's, unscreened. All electrons are taken to have one mean free path λ, which isn't calculated. Correlations that make electrons heavier are left out."], "structure": {"cell": {"a": 3.947, "c": 11.602}, "sites": [["Hf", "1a", 0, 0, 0], ["Pd", "1c", 0.5, 0.5, 0], ["Pd", "2e", 0, 0.5, 0.5], ["Pd", "2h", 0.5, 0.5, 0.3349], ["Pd", "4i", 0, 0.5, 0.1708], ["Ga", "2g", 0, 0, 0.3413]], "relaxed_in": "r²SCAN", "starting_structure": "a calculated one from the Alexandria database"}, "values": {"plasma_frequency_eV": 3.47, "rms_fermi_velocity_1e5_m_per_s": 3.48, "resistivity_times_mean_free_path_1e-16_ohm_m2": 16.9, "lowest_plasma_frequency_eV": 2.93, "highest_plasma_frequency_eV": 3.71, "resistivity_times_mean_free_path_along_best_axis_1e-16_ohm_m2": 16.1, "resistivity_times_mean_free_path_along_worst_axis_1e-16_ohm_m2": 18.9}, "ground_state": {"method": "r²SCAN", "program": "dft", "energy_above_hull_meV_per_atom": 24, "magnetic_order": "none"}, "notes_on_the_results": {"notes": ["The plasma frequency is 3.71 eV in the ab plane and 2.93 along c, with a root mean square of 3.47. On their own k-mesh, these sums have 0.57 states per eV and atom at the Fermi level.", "The resistivity times λ is 16.1 × 10⁻¹⁶ Ω m² in the ab plane and 18.9 along c, with a harmonic mean of 16.9."]}, "run_times": {"this_property": ["r²SCAN single point with band energies (12 atoms, 256 k-points, bands at 56 k-points): 23 s on 4 vCPUs (AMD EPYC).", "r²SCAN single point with band energies, 17 runs (12 atoms, 256 k-points): from 14 s (bands at 702 k-points) to 32 s (bands at 818 k-points) on 16 vCPUs, summing to 6.9 min.", "BoltzTraP2, band interpolation and Boltzmann transport, 5 runs (12 atoms): from 5 s (10 bands, 56 irreducible k-points) to 35 s (10 bands, 1,800 irreducible k-points) on 4 vCPUs (AMD EPYC), summing to 61 s.", "BoltzTraP2, band interpolation and Boltzmann transport (12 atoms, 10 bands, 4,908 irreducible k-points): 2.3 min on 32 vCPUs (AMD EPYC).", "Together these used 3.2 vCPU-hours."]}}